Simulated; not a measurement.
{"formula": "Cs2HgF6", "space_group": "P6_3mc", "property": "refractive index and optical absorption", "method": {"name": "r²SCAN by independent particles, moved to HSE06's gap, without excitons, local fields, phonons or spin–orbit coupling", "program": "dft", "known_error": "We have no test on magnets, and in our tests on 54 other crystals with direct gaps over 1.2 eV, it missed the refractive index measured below the gap by 3% on average."}, "notes": ["Spin–orbit coupling, which is left out, narrows the band gap by an estimated 0.06 eV, and may move the onsets by as much.", "The onsets share the error of HSE06's gap. We have no test on such magnets, and in our tests on 44 magnetic insulators of 3d metals HSE06 missed the measured gap by 0.7 eV on average.", "The remaining notes are on the crystal's structure and ground state.", "The gap of a halide in r²SCAN is typically 25 to 35% too narrow, by our tests.", "r²SCAN can choose the wrong magnetic order, or give one to a crystal that really has none."], "caution": "Some of these results are doubtful; see the notes after them.", "values": {"refractive_index_at_long_wavelengths": 1.74, "electronic_permittivity": 3.03, "refractive_index_at_589_nm": 1.83, "refractive_index_at_589_nm_by_polarisation": {"across c": 1.85, "along c": 1.8}, "birefringence_at_long_wavelengths": 0.031, "birefringence_at_589_nm": 0.049, "abbe_number": null, "onset_of_direct_absorption_at_1_per_μm_eV": 2.66, "onset_above_band_gap_eV": 0.04, "onset_of_direct_absorption_at_10_per_μm_eV": 3.56, "direct_absorption_at_589_nm_per_μm": 0, "efficiency_of_an_ideal_solar_cell_0.5_μm_thick_by_direct_absorption_percent": 4.0}, "structure": {"cell": {"a": 6.415, "c": 10.229}, "sites": [["Cs", "2a", 0, 0, 0], ["Cs", "2b", "1/3", "2/3", 0.2304], ["Hg", "2b", "1/3", "2/3", 0.8448], ["F", "6c", 0.174, 0.826, 0.7378], ["F", "6c", 0.4848, 0.5152, 0.9643]], "relaxed_in": "r²SCAN", "starting_structure": "a guess, made by putting other elements into another crystal's structure, and relaxing or resizing it with learned potentials"}, "ground_state": {"method": "r²SCAN", "program": "dft", "energy_above_hull_meV_per_atom": 0, "magnetic_order": "antiferromagnetic"}, "notes_on_the_results": {"notes": ["Every transition is moved up by 1.35 eV, which makes the least direct gap 2.65 eV, as in HSE06. The band gap in HSE06 is 2.62 eV, and without phonons nothing is absorbed between the two.", "The transition across r²SCAN's least direct gap is forbidden or nearly so: its Kane energy 2|p|²/m is under 0.01 eV. The first transition at that point whose mean Kane energy is 1 eV or more lies 2.17 eV higher.", "Some polarisation reaches 1 per μm at 2.65 eV, but from 2.84 to 3.50 eV none does, and only at 3.52 eV do they all. By axis, it is first reached at 2.65 eV across c and 3.52 eV along c. In between, the strongest absorption falls back to 0.00 per μm, at 2.98 eV.", "Up to 10 eV, the mean ε₂, smoothed by 0.1 eV, has peaks of 5.5 at 3.8 eV, 11 at 4.9 eV and 1.7 at 9.5 eV.", "The mean index rises by 0.1094 from 656 to 486 nm, for an Abbe number of 7.6, which doesn't count, since the crystal absorbs at or near those wavelengths.", "Sunlight (AM1.5G) offers 4.8 mA/cm² above the band gap of 2.62 eV, of which a film 500 nm thick on a mirror, with no reflection at its front, absorbs 1.9. With only the radiative loss of a perfect absorber with that gap, a film's efficiency would be 4.0%. That is as uncertain as the absorption near the edge.", "The shift exceeds the gap that it corrects, so the strength of the absorption near the edge is uncertain. Where that absorption is strong, the index is uncertain too, even at long wavelengths. In a magnet one shift for all transitions is crude, and those within an ion's own shell, which colour many such crystals, are missing. If p, d or f levels of Hg form a band edge, spin–orbit coupling mixes them, which can brighten a weak or forbidden transition, though not one that parity forbids, and can shrink the spread between polarisations.", "The order of its spins splits polarisations that the given structure makes alike, so the spread of the onsets is unsure, and the birefringence may owe something to that order.", "A weaker band lies below the main absorption, and the onset at 1 per μm may be either's.", "The remaining notes are on the crystal's structure and ground state.", "Learned potentials relaxed some other structures of this formula and put them higher, and DFT didn't calculate them, so one may still be lower."]}, "run_times": {"this_property": ["HSE06 single point with band energies (36 atoms, 12 k-points, bands at 7 k-points, spin-polarised): 2.4 min on 32 vCPUs (Intel Xeon).", "r²SCAN single point with independent-particle optics (36 atoms, 72 k-points, 299 bands, k·p interpolation between the k-points, spin-polarised): 5.8 min on 16 vCPUs (Intel Xeon).", "r²SCAN single point with independent-particle optics (36 atoms, 72 k-points, 1 k-point for the optics, 50 empty bands, spin-polarised): 98 s on 16 vCPUs (Intel Xeon).", "Together these used 3.3 vCPU-hours."]}}